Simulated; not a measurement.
{"material": "Si₀.₂₈₁₂₅Ge₀.₇₁₈₇₅/Si₀.₄₃₇₅Ge₀.₅₆₂₅ on Si₀.₈₇₅Sn₀.₁₂₅(001)", "family": "junctions of silicon, germanium and tin", "design": {"substrate": "Si0.875Sn0.125", "face": "001", "first": "Si0.28125Ge0.71875", "second": "Si0.4375Ge0.5625"}, "junction": "Si₀.₂₈₁₂₅Ge₀.₇₁₈₇₅/Si₀.₄₃₇₅Ge₀.₅₆₂₅ on Si₀.₈₇₅Sn₀.₁₂₅(001)", "substrate": "Si0.875Sn0.125", "face": "001", "method": "VASP. Each layer is strained to the substrate's lattice and relaxed in r²SCAN+rVV10. Its band edges are HSE06's, plus the shift that spin–orbit coupling gives the valence edge in r²SCAN. A superlattice of the two, relaxed in r²SCAN, lines them up. An alloy's conduction edge is the centre of its lowest unfolded valley. Its valence edge comes from the centre of its cell's three top levels, split again by the standard three-band formula, with its parents' calculated splitting under this strain and the cell's own strength of spin–orbit coupling.", "check_against_measurements": {"summary": "Against 19 measured junctions on (001), the barrier for holes missed by 0.10 eV on average, which passed narrowly. Most were measured by only one laboratory each, 17 have pure silicon as one side, and only three differ in tin, by up to 10%. The four barriers for electrons all join silicon to alloys with at most 35% germanium, so those in germanium-rich or tin alloys are unchecked, as are junctions of germanium with its tin alloys, the (110) face and the gaps.", "properties": {"barrier for holes": {"bar": "met", "least_change_taken_as_resolved": "0.2 eV"}, "barrier for electrons": {"bar": "missed, with only four measured junctions against the six needed, though those were 0.05 eV off on average", "least_change_taken_as_resolved": "0.2 eV"}}}, "limits": "The atoms are at rest and the interfaces abrupt. Each layer is taken as coherent and uniform, whether or not it could be grown so. This method's gaps are mostly too small, by up to about 0.3 eV in cubic III–V compounds, 0.5 in cubic II–VI ones and 0.9 in ZnO, so it can close a narrow gap that is really open. Against the centre of the top levels in cells of 256 atoms, in r²SCAN without spin–orbit coupling, an alloy's valence edge was mostly within 0.04 eV, but up to 0.12 too low in alloys of very unlike anions, whose highest, partly localised level lay up to 0.18 above it. The small cell also mixes the valleys, so the conduction edge can lie 0.3 eV above the cell's lowest level, and is then uncertain by about 0.1.", "definition": "A barrier is the step in energy that a carrier meets in passing from the first layer into the second, as the mean of the superlattice's two interfaces. For electrons it is the second layer's conduction edge less the first's, and for holes the first layer's valence edge less the second's.", "barriers_eV": {"HSE06": {"electrons": -0.146, "holes": 0.119}, "HSE06 with spin–orbit coupling": {"electrons": -0.146, "holes": 0.142}}, "alignment_as_calculated": "of type II, with electrons in the second layer and holes in the first, whose edges lie 0.78 eV apart, though its smaller barrier is near enough to zero for the method's error to change the type", "first_layer": {"material": "Si0.28125Ge0.71875", "cell": "one special quasirandom structure of 32 atoms", "unstrained_a_by_Vegards_law_A": 5.589, "mean_strain_in_plane_percent": -0.36, "strain_along_growth_axis_percent": 0.05, "mean_tensile_stress_in_plane_GPa": -0.4, "mean_bond_lengths_A": {"Ge–Ge": 2.437, "Si–Ge": 2.397, "Si–Si": 2.362}, "band_gap_eV": {"HSE06": 1.005, "HSE06 with spin–orbit coupling": 0.93}, "HSE06_valleys_above_conduction_edge_eV": {"Δ": [0.01, 0.0, 0.01], "X": [0.14, 0.1, 0.1], "L": [0.17, 0.17, 0.14, 0.16], "Γ": [0.83]}, "splitting_of_top_two_valence_bands_from_its_parents_under_this_strain_eV": 0.033, "small_cells_own_highest_level_above_the_valence_edge_eV": -0.002, "structure_before_relaxing": {"cell_A": [[7.876, 0.0, 0.0], [0.0, 7.876, 0.0], [0.0, 0.0, 11.216]], "symbols": ["Si", "Si", "Si", "Ge", "Ge", "Si", "Ge", "Ge", "Ge", "Ge", "Ge", "Si", "Ge", "Ge", "Ge", "Si", "Ge", "Si", "Ge", "Ge", "Ge", "Ge", "Ge", "Ge", "Si", "Ge", "Ge", "Ge", "Ge", "Ge", "Ge", "Si"], "positions_A": [[0.0, 0.0, 0.701], [1.969, 0.0, 2.103], [1.969, 1.969, 3.505], [0.0, 1.969, 4.907], [0.0, 0.0, 6.309], [1.969, 0.0, 7.711], [1.969, 1.969, 9.113], [0.0, 1.969, 10.515], [0.0, 3.938, 0.701], [1.969, 3.938, 2.103], [1.969, 5.907, 3.505], [0.0, 5.907, 4.907], [0.0, 3.938, 6.309], [1.969, 3.938, 7.711], [1.969, 5.907, 9.113], [0.0, 5.907, 10.515], [3.938, 0.0, 0.701], [5.907, 0.0, 2.103], [5.907, 1.969, 3.505], [3.938, 1.969, 4.907], [3.938, 0.0, 6.309], [5.907, 0.0, 7.711], [5.907, 1.969, 9.113], [3.938, 1.969, 10.515], [3.938, 3.938, 0.701], [5.907, 3.938, 2.103], [5.907, 5.907, 3.505], [3.938, 5.907, 4.907], [3.938, 3.938, 6.309], [5.907, 3.938, 7.711], [5.907, 5.907, 9.113], [3.938, 5.907, 10.515]]}, "structure_after_relaxing": {"cell_A": [[7.876, 0.0, 0.0], [0.0, 7.876, 0.0], [0.0, 0.0, 11.184]], "symbols": ["Si", "Si", "Si", "Ge", "Ge", "Si", "Ge", "Ge", "Ge", "Ge", "Ge", "Si", "Ge", "Ge", "Ge", "Si", "Ge", "Si", "Ge", "Ge", "Ge", "Ge", "Ge", "Ge", "Si", "Ge", "Ge", "Ge", "Ge", "Ge", "Ge", "Si"], "positions_A": [[0.004, -0.023, 0.727], [1.941, 0.013, 2.091], [1.968, 1.942, 3.449], [0.03, 1.96, 4.857], [0.031, -0.028, 6.291], [1.968, -0.013, 7.702], [1.964, 1.939, 9.076], [0.005, 1.931, 10.514], [0.009, 3.962, 0.677], [1.992, 3.922, 2.091], [1.942, 5.934, 3.482], [0.005, 5.915, 4.88], [0.004, 3.965, 6.254], [1.959, 3.951, 7.701], [1.969, 5.938, 9.129], [0.008, 5.943, 10.519], [3.934, -0.027, 0.733], [5.935, -0.011, 2.07], [5.907, 1.938, 3.453], [3.907, 1.951, 4.857], [3.907, -0.001, 6.315], [5.908, -0.01, 7.696], [5.912, 1.965, 9.099], [3.933, 1.985, 10.512], [3.929, 3.965, 0.684], [5.885, 3.951, 2.068], [5.935, 5.94, 3.489], [3.934, 5.923, 4.88], [3.933, 3.937, 6.278], [5.916, 3.947, 7.695], [5.907, 5.911, 9.152], [3.929, 5.895, 10.519]]}}, "second_layer": {"material": "Si0.4375Ge0.5625", "cell": "one special quasirandom structure of 32 atoms", "unstrained_a_by_Vegards_law_A": 5.555, "mean_strain_in_plane_percent": 0.25, "strain_along_growth_axis_percent": -0.44, "mean_tensile_stress_in_plane_GPa": 0.7, "mean_bond_lengths_A": {"Ge–Ge": 2.442, "Si–Ge": 2.401, "Si–Si": 2.362}, "band_gap_eV": {"HSE06": 0.978, "HSE06 with spin–orbit coupling": 0.926}, "HSE06_valleys_above_conduction_edge_eV": {"Δ": [0.09, 0.09, 0.0], "X": [0.21, 0.22, 0.13], "L": [0.38, 0.39, 0.39, 0.38], "Γ": [1.28]}, "splitting_of_top_two_valence_bands_from_its_parents_under_this_strain_eV": 0.023, "small_cells_own_highest_level_above_the_valence_edge_eV": -0.003, "structure_before_relaxing": {"cell_A": [[7.876, 0.0, 0.0], [0.0, 7.876, 0.0], [0.0, 0.0, 11.084]], "symbols": ["Si", "Ge", "Ge", "Si", "Si", "Si", "Ge", "Si", "Ge", "Ge", "Si", "Si", "Ge", "Ge", "Si", "Ge", "Ge", "Si", "Ge", "Si", "Ge", "Si", "Ge", "Ge", "Ge", "Ge", "Si", "Ge", "Ge", "Si", "Si", "Ge"], "positions_A": [[0.0, 0.0, 0.693], [1.969, 0.0, 2.078], [1.969, 1.969, 3.464], [0.0, 1.969, 4.849], [0.0, 0.0, 6.235], [1.969, 0.0, 7.62], [1.969, 1.969, 9.006], [0.0, 1.969, 10.391], [0.0, 3.938, 0.693], [1.969, 3.938, 2.078], [1.969, 5.907, 3.464], [0.0, 5.907, 4.849], [0.0, 3.938, 6.235], [1.969, 3.938, 7.62], [1.969, 5.907, 9.006], [0.0, 5.907, 10.391], [3.938, 0.0, 0.693], [5.907, 0.0, 2.078], [5.907, 1.969, 3.464], [3.938, 1.969, 4.849], [3.938, 0.0, 6.235], [5.907, 0.0, 7.62], [5.907, 1.969, 9.006], [3.938, 1.969, 10.391], [3.938, 3.938, 0.693], [5.907, 3.938, 2.078], [5.907, 5.907, 3.464], [3.938, 5.907, 4.849], [3.938, 3.938, 6.235], [5.907, 3.938, 7.62], [5.907, 5.907, 9.006], [3.938, 5.907, 10.391]]}, "structure_after_relaxing": {"cell_A": [[7.876, 0.0, 0.0], [0.0, 7.876, 0.0], [0.0, 0.0, 11.061]], "symbols": ["Si", "Ge", "Ge", "Si", "Si", "Si", "Ge", "Si", "Ge", "Ge", "Si", "Si", "Ge", "Ge", "Si", "Ge", "Ge", "Si", "Ge", "Si", "Ge", "Si", "Ge", "Ge", "Ge", "Ge", "Si", "Ge", "Ge", "Si", "Si", "Ge"], "positions_A": [[-0.029, 0.013, 0.691], [1.935, -0.022, 2.079], [1.962, 1.96, 3.514], [-0.008, 1.938, 4.883], [-0.001, -0.014, 6.222], [1.936, -0.022, 7.588], [1.931, 1.93, 8.99], [-0.009, 1.935, 10.391], [-0.0, 3.922, 0.664], [1.956, 3.961, 2.108], [1.933, 5.916, 3.482], [-0.006, 5.94, 4.83], [-0.031, 3.952, 6.194], [1.956, 3.96, 7.615], [1.959, 5.943, 8.959], [-0.008, 5.941, 10.336], [3.968, -0.016, 0.719], [5.941, -0.022, 2.08], [5.915, 1.931, 3.485], [3.946, 1.956, 4.858], [3.938, 0.015, 6.25], [5.938, -0.022, 7.586], [5.945, 1.961, 8.96], [3.946, 1.957, 10.366], [3.938, 3.956, 0.691], [5.92, 3.961, 2.107], [5.945, 5.944, 3.456], [3.946, 5.92, 4.801], [3.968, 3.923, 6.222], [5.92, 3.959, 7.612], [5.916, 5.914, 8.932], [3.945, 5.921, 10.305]]}}, "superlattice_before_relaxing": {"cell_A": [[7.876, 0.0, 0.0], [0.0, 7.876, 0.0], [0.0, 0.0, 33.367]], "symbols": ["Si", "Si", "Si", "Ge", "Ge", "Si", "Ge", "Ge", "Ge", "Ge", "Ge", "Si", "Ge", "Ge", "Ge", "Si", "Ge", "Si", "Ge", "Ge", "Ge", "Ge", "Ge", "Ge", "Si", "Ge", "Ge", "Ge", "Ge", "Ge", "Ge", "Si", "Si", "Si", "Si", "Ge", "Ge", "Ge", "Ge", "Si", "Ge", "Si", "Ge", "Ge", "Si", "Ge", "Ge", "Ge", "Si", "Ge", "Ge", "Si", "Si", "Si", "Ge", "Si", "Ge", "Ge", "Si", "Si", "Ge", "Ge", "Si", "Ge", "Ge", "Si", "Ge", "Si", "Ge", "Si", "Ge", "Ge", "Ge", "Ge", "Si", "Ge", "Ge", "Si", "Si", "Ge", "Si", "Ge", "Ge", "Si", "Ge", "Ge", "Si", "Si", "Ge", "Si", "Ge", "Si", "Ge", "Ge", "Si", "Ge"], "positions_A": [[0.004, 7.853, 0.727], [1.941, 0.013, 2.091], [1.968, 1.942, 3.449], [0.03, 1.96, 4.857], [0.031, 7.848, 6.291], [1.968, 7.863, 7.702], [1.964, 1.939, 9.076], [0.005, 1.931, 10.514], [0.009, 3.962, 0.677], [1.992, 3.922, 2.091], [1.942, 5.934, 3.482], [0.005, 5.915, 4.88], [0.004, 3.965, 6.254], [1.959, 3.951, 7.701], [1.969, 5.938, 9.129], [0.008, 5.943, 10.519], [3.934, 7.849, 0.733], [5.935, 7.865, 2.07], [5.907, 1.938, 3.453], [3.907, 1.951, 4.857], [3.907, 7.875, 6.315], [5.908, 7.866, 7.696], [5.912, 1.965, 9.099], [3.933, 1.985, 10.512], [3.929, 3.965, 0.684], [5.885, 3.951, 2.068], [5.935, 5.94, 3.489], [3.934, 5.923, 4.88], [3.933, 3.937, 6.278], [5.916, 3.947, 7.695], [5.907, 5.911, 9.152], [3.929, 5.895, 10.519], [0.004, 7.853, 11.911], [1.941, 0.013, 13.274], [1.968, 1.942, 14.633], [0.03, 1.96, 16.041], [0.009, 3.962, 11.861], [1.992, 3.922, 13.275], [1.942, 5.934, 14.666], [0.005, 5.915, 16.064], [3.934, 7.849, 11.917], [5.935, 7.865, 13.253], [5.907, 1.938, 14.637], [3.907, 1.951, 16.041], [3.929, 3.965, 11.868], [5.885, 3.951, 13.252], [5.935, 5.94, 14.672], [3.934, 5.923, 16.064], [7.847, 0.013, 17.467], [1.935, 7.853, 18.855], [1.962, 1.96, 20.29], [7.868, 1.938, 21.659], [7.875, 7.862, 22.998], [1.936, 7.854, 24.363], [1.931, 1.93, 25.765], [7.867, 1.935, 27.167], [7.875, 3.922, 17.439], [1.956, 3.961, 18.884], [1.933, 5.916, 20.258], [7.87, 5.94, 21.605], [7.845, 3.952, 22.969], [1.956, 3.96, 24.39], [1.959, 5.943, 25.735], [7.868, 5.941, 27.112], [3.968, 7.859, 17.495], [5.941, 7.854, 18.855], [5.915, 1.931, 20.261], [3.946, 1.956, 21.634], [3.938, 0.015, 23.026], [5.938, 7.853, 24.362], [5.945, 1.961, 25.735], [3.946, 1.957, 27.142], [3.938, 3.956, 17.467], [5.92, 3.961, 18.883], [5.945, 5.944, 20.232], [3.946, 5.92, 21.577], [3.968, 3.923, 22.997], [5.92, 3.959, 24.387], [5.916, 5.914, 25.708], [3.945, 5.921, 27.081], [7.847, 0.013, 28.528], [1.935, 7.853, 29.916], [1.962, 1.96, 31.351], [7.868, 1.938, 32.72], [7.875, 3.922, 28.5], [1.956, 3.961, 29.945], [1.933, 5.916, 31.319], [7.87, 5.94, 32.666], [3.968, 7.859, 28.556], [5.941, 7.854, 29.916], [5.915, 1.931, 31.322], [3.946, 1.956, 32.695], [3.938, 3.956, 28.528], [5.92, 3.961, 29.944], [5.945, 5.944, 31.293], [3.946, 5.92, 32.638]]}, "superlattice_after_relaxing": {"cell_A": [[7.876, 0.0, 0.0], [0.0, 7.876, 0.0], [0.0, 0.0, 33.367]], "symbols": ["Si", "Si", "Si", "Ge", "Ge", "Si", "Ge", "Ge", "Ge", "Ge", "Ge", "Si", "Ge", "Ge", "Ge", "Si", "Ge", "Si", "Ge", "Ge", "Ge", "Ge", "Ge", "Ge", "Si", "Ge", "Ge", "Ge", "Ge", "Ge", "Ge", "Si", "Si", "Si", "Si", "Ge", "Ge", "Ge", "Ge", "Si", "Ge", "Si", "Ge", "Ge", "Si", "Ge", "Ge", "Ge", "Si", "Ge", "Ge", "Si", "Si", "Si", "Ge", "Si", "Ge", "Ge", "Si", "Si", "Ge", "Ge", "Si", "Ge", "Ge", "Si", "Ge", "Si", "Ge", "Si", "Ge", "Ge", "Ge", "Ge", "Si", "Ge", "Ge", "Si", "Si", "Ge", "Si", "Ge", "Ge", "Si", "Ge", "Ge", "Si", "Si", "Ge", "Si", "Ge", "Si", "Ge", "Ge", "Si", "Ge"], "positions_A": [[0.004, 7.877, 0.703], [1.936, 0.022, 2.081], [1.963, 1.945, 3.444], [0.032, 1.961, 4.858], [0.033, 7.844, 6.285], [1.97, 7.861, 7.697], [1.965, 1.939, 9.069], [0.007, 1.931, 10.511], [-0.003, 3.941, 0.65], [1.989, 3.914, 2.064], [1.941, 5.931, 3.458], [0.007, 5.914, 4.865], [0.005, 3.968, 6.249], [1.961, 3.954, 7.695], [1.97, 5.939, 9.127], [0.011, 5.944, 10.518], [3.934, 7.893, 0.733], [5.94, 7.872, 2.06], [5.912, 1.937, 3.454], [3.906, 1.952, 4.85], [3.906, 7.873, 6.305], [5.906, 7.864, 7.692], [5.911, 1.966, 9.095], [3.931, 1.987, 10.513], [3.941, 3.924, 0.669], [5.887, 3.944, 2.063], [5.935, 5.941, 3.472], [3.932, 5.923, 4.864], [3.933, 3.94, 6.269], [5.915, 3.95, 7.69], [5.906, 5.91, 9.153], [3.927, 5.893, 10.521], [0.005, 7.854, 11.91], [1.941, 0.013, 13.275], [1.966, 1.932, 14.646], [0.022, 1.934, 16.051], [0.015, 3.962, 11.861], [1.988, 3.924, 13.295], [1.937, 5.945, 14.683], [-0.004, 5.939, 16.085], [3.933, 7.848, 11.916], [5.934, 7.865, 13.251], [5.908, 1.941, 14.631], [3.914, 1.949, 16.044], [3.924, 3.966, 11.876], [5.889, 3.952, 13.247], [5.938, 5.938, 14.669], [3.942, 5.925, 16.067], [7.856, -0.021, 17.458], [1.93, 7.852, 18.866], [1.954, 1.96, 20.296], [7.867, 1.937, 21.669], [7.874, 7.858, 23.0], [1.936, 7.852, 24.365], [1.929, 1.928, 25.771], [7.865, 1.933, 27.175], [7.88, 3.957, 17.43], [1.954, 3.96, 18.887], [1.936, 5.913, 20.264], [7.866, 5.939, 21.602], [7.843, 3.954, 22.973], [1.956, 3.959, 24.393], [1.959, 5.944, 25.738], [7.866, 5.942, 27.116], [3.96, 7.875, 17.505], [5.945, 7.859, 18.847], [5.924, 1.928, 20.262], [3.948, 1.955, 21.631], [3.939, 0.016, 23.027], [5.939, 7.853, 24.365], [5.946, 1.959, 25.74], [3.948, 1.957, 27.148], [3.933, 3.936, 17.464], [5.921, 3.953, 18.875], [5.942, 5.943, 20.222], [3.949, 5.92, 21.579], [3.97, 3.921, 22.999], [5.92, 3.958, 24.391], [5.916, 5.914, 25.709], [3.946, 5.92, 27.083], [7.843, 0.012, 28.539], [1.939, 7.852, 29.918], [1.968, 1.958, 31.351], [7.871, 1.934, 32.709], [7.874, 3.923, 28.506], [1.955, 3.963, 29.951], [1.933, 5.92, 31.325], [7.878, 5.947, 32.682], [3.972, 7.856, 28.559], [5.936, 7.85, 29.932], [5.909, 1.934, 31.329], [3.945, 1.976, 32.714], [3.938, 3.958, 28.534], [5.92, 3.966, 29.953], [5.943, 5.943, 31.316], [3.936, 5.901, 32.662]]}, "run_times": ["r²SCAN+rVV10 relaxation of a strained layer in VASP, 2 runs (32 atoms): 1,430 to 1,891 s each on 16 vCPUs (AMD EPYC, Intel Xeon).", "r²SCAN and HSE06 levels of a strained layer in VASP, 2 runs (32 atoms): 2,129 to 2,925 s each on 16 vCPUs (AMD EPYC).", "r²SCAN levels of a strained layer, without and with spin–orbit coupling, in VASP, 2 runs (32 atoms): 609 to 908 s each on 16 vCPUs (AMD EPYC, Intel Xeon).", "r²SCAN relaxation of the superlattice in VASP (96 atoms): 1,420 s on 60 vCPUs (AMD EPYC)."]}